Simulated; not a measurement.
{"formula": "RbTlCdBr4", "space_group": "P2_1/m", "property": "band gap", "method": {"name": "HSE06, without phonons or spin–orbit coupling, but for the values that name the coupling", "program": "dft"}, "notes": ["HSE06's band edges were sought on its k-mesh, at points where the ground state's bands lie at or near their edges, and where its own levels pointed to a narrower gap. So a place that symmetry doesn't fix is usually taken from those bands, and is only rough.", "The change that spin–orbit coupling makes to the gap is from HSE06 made self-consistent with it.", "In our tests on five halides of Tl or Pb, HSE06's gap with the coupling was 0.4 to 1.0 eV narrower than the measured one.", "Coordinates of k are in the reciprocal axes of the conventional cell."], "values": {"band_gap_eV": 4.45, "gap_type": "indirect", "valence_top_at": "near k = (0, 0.33, 0.5)", "conduction_bottom_at": "near k = (0.16, 0, −0.03)", "least_direct_gap_eV": 4.64, "least_direct_gap_at": "near k = (0.26, 0.03, 0.04)", "band_gap_with_spin_orbit_eV": 4.37, "least_direct_gap_with_spin_orbit_eV": 4.49}, "structure": {"cell": {"a": 7.453, "b": 7.465, "c": 9.339, "beta": 108.11}, "sites": [["Rb", "2e", 0.2456, 0.25, 0.4387], ["Tl", "2e", 0.2783, 0.25, 0.9455], ["Cd", "2e", 0.7291, 0.25, 0.8124], ["Br", "2e", 0.9162, 0.25, 0.6209], ["Br", "2e", 0.9227, 0.25, 0.0942], ["Br", "4f", 0.5143, 0.0124, 0.252]], "relaxed_in": "r²SCAN+rVV10", "starting_structure": "a calculated one from the Alexandria database"}, "ground_state": {"method": "r²SCAN+rVV10", "program": "dft", "energy_above_hull_meV_per_atom": 49, "band_gap_eV": 3.83, "band_gap_with_spin_orbit_eV": 3.77, "magnetic_order": "none"}, "notes_on_the_results": {"on_the_method": {"known_error": "In our tests on ten ionic halides to which it gave 4 to 6 eV, HSE06 was 1.1 to 2.6 eV narrower than the measured band gap."}}, "run_times": {"this_property": ["HSE06 single point with band energies, 2 runs (14 atoms): 22 s (12 k-points, bands at 4 k-points) and 67 s (18 k-points, bands at 9 k-points) on 16 vCPUs (Intel Xeon).", "HSE06+SOC single point with band energies (14 atoms, 12 k-points, bands at 4 k-points): 98 s on 32 vCPUs (Intel Xeon).", "Together these used 76 vCPU-minutes."]}}